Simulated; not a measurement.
{"formula": "CaAg2RuF8", "space_group": "P2/m", "property": "band gap and magnetic moments under pressure", "method": {"name": "r²SCAN, from cells of slightly less and more volume with the shape and atoms relaxed, at 0 K", "program": "dft", "known_error": "In our tests of r²SCAN on nine mostly stiff crystals without moments, the gap's dE/d ln V was on average 1.0 eV from the measured one and its dE/dP 7 meV per GPa, though a soft crystal's error per GPa can be many times that, and those tests say nothing of a magnet's slopes."}, "notes": ["The remaining notes are on the crystal's structure and ground state.", "r²SCAN can choose the wrong magnetic order, or give one to a crystal that really has none."], "caution": "Some of these results are doubtful; see the notes after them.", "structure": {"cell": {"a": 4.362, "b": 7.057, "c": 5.662, "beta": 94.44}, "sites": [["Ag", "2i", 0, 0.2517, 0], ["Ca", "1g", 0.5, 0, 0.5], ["Ru", "1h", 0.5, 0.5, 0.5], ["F", "2m", 0.0698, 0, 0.2659], ["F", "2n", 0.1357, 0.5, 0.2971], ["F", "4o", 0.3849, 0.2872, 0.6996]], "relaxed_in": "r²SCAN", "starting_structure": "a calculated one from the Alexandria database"}, "values": {"gap_slope_with_pressure_meV_per_GPa": null, "gap_slope_with_log_volume_eV": null, "least_direct_gap_slope_with_log_volume_eV": 0.49, "log_moment_slope_with_log_volume": 0.22, "hydrostatic_bulk_modulus_GPa": 20.2}, "ground_state": {"method": "r²SCAN", "program": "dft", "energy_above_hull_meV_per_atom": 64, "band_gap_eV": 0.82, "magnetic_order": "antiferromagnetic"}, "notes_on_the_results": {"notes": ["With 2% less and more volume (steps of 0.02 in ln V), and the shape and atoms relaxed, in the same magnetic order, the pressure changes by +0.47 and −0.33 GPa, which is a bulk modulus of 20.2 GPa. Each 1% of volume changes a by 1.09%, b by −0.25% and c by 0.12%, and the angles too.", "The r²SCAN gap changes by −15 meV when squeezed and by +5 meV when stretched. Those make no single slope, as the bottom of the conduction bands moves to another k-point when stretched. The squeezed side alone gives a dE/d ln V of 0.73 eV and the stretched side 0.26, and neither counts as a result.", "The least direct gap changes by −12 meV when squeezed and by +7 meV when stretched, so its dE/d ln V is 0.49 eV and its dE/dP is −24.3 meV per GPa. The two sides differ, so that slope is rough.", "The integral of the spin density's size, which is 0.17 μB per atom, changes by −0.46% when squeezed and by +0.42% when stretched, so d ln m/d ln V is 0.22.", "A slope of under 1 eV in the volume is within the method's error, so even its sign is unsure.", "The remaining notes are on the crystal's structure and ground state.", "The crystal's relaxation moved far from the starting structure.", "Without a U, the gap in r²SCAN of a compound with moments on an open d shell can be several times too narrow.", "The ground state leaves out spin–orbit coupling, which is strong on Ru, and can change or remove the moments, and with them the order and any gap."]}, "run_times": {"this_property": ["r²SCAN relaxation in a fixed cell, 9 runs (24 atoms, 120 k-points, spin-polarised): from 38 s (2 steps) to 2.1 min (4 steps) on 16 vCPUs, summing to 10 min.", "r²SCAN single point with band energies, 3 runs (24 atoms, 120 k-points, bands at 43 k-points, spin-polarised): 28 to 41 s each on 16 vCPUs (AMD EPYC), summing to 1.8 min.", "Together these used 3.3 vCPU-hours."]}}